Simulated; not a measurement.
{"formula": "KBa4Np3O12", "space_group": "Im-3m", "property": "effective masses", "method": {"name": "r²SCAN without spin–orbit coupling or phonons, as the bare bands' conductivity masses, averaged over each edge's carriers at 300 K", "program": "The DFT code and BoltzTraP2 26.3.1"}, "notes": ["The distance to the next band is the least at one k-point, among the states within 0.1 eV of the edge.", "The masses are averaged over magnetic domains.", "The moments are held in their order, which a real crystal may have lost at 300 K. Another order, even of nearly the same energy, can halve or double a heavy mass.", "The calculated cell is nearly 8 copies of a smaller one. That folds the bands, so the next band can be the same one, brought from another wavevector.", "In reality an actinide's 5f bands are much changed by spin–orbit coupling and by correlation, which are left out, so the figures for any edge that is made of them are only a rough guide.", "The remaining notes are on the crystal's structure and ground state.", "A partly filled 5f shell has several states in r²SCAN, and a calculation can end in one that is up to 0.1 eV per atom above the lowest, with another gap and another ranking of the magnetic orders.", "The ground state's moments on neptunium are the spins alone, without the orbital moments that spin–orbit coupling brings. The real moments on neptunium, and their order, may be quite different, or they may vanish.", "r²SCAN puts the filled 5f levels of neptunium too high and the empty ones too low, so the real gap may be much wider than r²SCAN's, as it was by 1.5 to 2 eV in our tests of three dioxides.", "With spin–orbit coupling a gap in r²SCAN is usually too narrow, so it needn't be nearer the real one than the gap without.", "r²SCAN can choose the wrong magnetic order, or give one to a crystal that really has none."], "caution": "Some of these results are doubtful; see the notes after them.", "structure": {"cell": {"a": 8.851}, "sites": [["K", "2a", 0, 0, 0], ["Ba", "8c", 0.25, 0.25, 0.25], ["Np", "6b", 0, 0.5, 0.5], ["O", "12d", 0.25, 0, 0.5], ["O", "12e", 0.2776, 0, 0]], "relaxed_in": "r²SCAN", "starting_structure": "a calculated one from the Alexandria database"}, "values": {"electron_mass_mₑ": 45, "electron_density_of_states_mass_mₑ": 14, "effective_density_of_conduction_states_at_300_K_per_cm3": 1.3e+21, "distance_to_the_next_conduction_band_of_its_spin_eV": 0.0, "hole_mass_mₑ": 43, "hole_density_of_states_mass_mₑ": 22, "effective_density_of_valence_states_at_300_K_per_cm3": 2.6e+21, "distance_to_the_next_valence_band_of_its_spin_eV": 0.01}, "ground_state": {"method": "r²SCAN", "program": "dft", "energy_above_hull_meV_per_atom": 40, "magnetic_order": "antiferromagnetic"}, "notes_on_the_results": {"notes": ["The gap of these bands, 0.93 eV, is well under HSE06's, 3.15, so their edges may be other states than the real ones, or have other shapes.", "The remaining notes are on the crystal's structure and ground state.", "In its magnetic order, a distortion strains the crystal by up to 0.4% and shifts atoms by up to 0.02 Å, which is averaged out in the structure that is given.", "The ground state's band edges weren't searched for again with spin–orbit coupling, so its gap with that may be too wide."], "on_the_method": {"known_error": "We have no test on magnets or on bands as narrow as its electrons' and holes', whose masses depend strongly on the functional, and whose real carriers often hop as small polarons."}}, "run_times": {"this_property": ["r²SCAN single point with band energies, 6 runs (40 atoms, 63 k-points, spin-polarised): from 2.8 min (bands at 2 k-points) to 37 min (bands at 320 k-points) on 16 vCPUs (Intel Xeon), summing to 98 min.", "BoltzTraP2, band interpolation and Boltzmann transport (40 atoms, 24 bands, 292 irreducible k-points): 5 s on 4 vCPUs (Intel Xeon).", "Together these used 26 vCPU-hours."]}}